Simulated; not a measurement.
{"series": "Ti on Al's site in different crystals, at a charge of +1, as a scatterer of heat", "what_changes": "the host, in order of its own conductivity", "about": "These values are gathered from the members' own records, and the series may have further members that aren't given here. A pair of members is compared in the methods that have both. The methods disagree on it if two put it in opposite orders, each by more than any stated margin, and it's otherwise too close to tell if one is within that margin. Signs are counted likewise. A percentage is null where the mean size is within the margin. Agreement between methods doesn't show that they're right.", "quantities": [{"quantity": "the thermal resistivity that 1e20 defects per cm³ add at 300 K, in m K/kW", "methods_and_checks": ["Each value is from VASP's force constants in that method, our T-matrix for one defect, and phono3py's Boltzmann equation, with our own sum over the three lowest branches. HSE06 and PBEsol take part of their force constants from r²SCAN, so the three aren't independent. Scattering by free carriers is left out, and for dopants that give them the measured added resistivity is typically four times r²SCAN's. For other impurities r²SCAN's is typically off by a factor of 1.6, either way. Both missed our pass mark of 1.5. Defects nearly always lower the conductivity, so the tally of signs says little here."], "members": [{"member": "AlAs", "r²SCAN": 12.3, "HSE06": 12.7, "PBEsol": 15.3}, {"member": "AlP", "r²SCAN": 7.01, "HSE06": 6.96, "PBEsol": 8.39}, {"member": "AlN", "r²SCAN": 1.56, "HSE06": 1.49, "PBEsol": 1.63}], "agreement": {"all methods": {"on_each_member's_sign": {"agree": 3, "disagree": 0}, "on_each_pair's_order": {"agree": 3, "disagree": 0}}, "HSE06 against r²SCAN": {"on_each_member's_sign": {"agree": 3, "disagree": 0}, "on_each_pair's_order": {"agree": 3, "disagree": 0}, "mean_difference": 0.0933, "mean_absolute_difference_as_percent_of_the_mean_size": 2.5, "mean_absolute_difference_in_changes_between_members_as_percent_of_their_mean_size": 4.4}, "PBEsol against r²SCAN": {"on_each_member's_sign": {"agree": 3, "disagree": 0}, "on_each_pair's_order": {"agree": 3, "disagree": 0}, "mean_difference": 1.48, "mean_absolute_difference_as_percent_of_the_mean_size": 21.3, "mean_absolute_difference_in_changes_between_members_as_percent_of_their_mean_size": 27.3}}}, {"quantity": "the fall in the conductivity, as a mean over directions, at 300 K with 1e20 defects per cm³, in per cent", "methods_and_checks": ["Each value is from VASP's force constants in that method, our T-matrix for one defect, and phono3py's Boltzmann equation, with our own sum over the three lowest branches. HSE06 and PBEsol take part of their force constants from r²SCAN, so the three aren't independent. Scattering by free carriers is left out, and for dopants that give them the measured added resistivity is typically four times r²SCAN's. For other impurities r²SCAN's is typically off by a factor of 1.6, either way. Both missed our pass mark of 1.5. Defects nearly always lower the conductivity, so the tally of signs says little here."], "members": [{"member": "AlAs", "r²SCAN": 55.1, "HSE06": 55.9, "PBEsol": 52.0}, {"member": "AlP", "r²SCAN": 43.0, "HSE06": 42.7, "PBEsol": 41.4}, {"member": "AlN", "r²SCAN": 34.6, "HSE06": 33.2, "PBEsol": 33.4}], "agreement": {"margin": 1.0, "all methods": {"on_each_member's_sign": {"agree": 3, "disagree": 0}, "on_each_pair's_order": {"agree": 3, "disagree": 0}}, "HSE06 against r²SCAN": {"on_each_member's_sign": {"agree": 3, "disagree": 0}, "on_each_pair's_order": {"agree": 3, "disagree": 0}, "mean_difference": -0.3, "mean_absolute_difference_as_percent_of_the_mean_size": 1.9, "mean_absolute_difference_in_changes_between_members_as_percent_of_their_mean_size": 10.7}, "PBEsol against r²SCAN": {"on_each_member's_sign": {"agree": 3, "disagree": 0}, "on_each_pair's_order": {"agree": 3, "disagree": 0}, "mean_difference": -1.97, "mean_absolute_difference_as_percent_of_the_mean_size": 4.4, "mean_absolute_difference_in_changes_between_members_as_percent_of_their_mean_size": 9.3}}}, {"quantity": "the guest's mean stiffness against being moved alone, as a change in per cent from that of the atom that it replaces", "methods_and_checks": ["Each value is from VASP's force constants in that method, our T-matrix for one defect, and phono3py's Boltzmann equation, with our own sum over the three lowest branches. HSE06 and PBEsol take part of their force constants from r²SCAN, so the three aren't independent. Scattering by free carriers is left out, and for dopants that give them the measured added resistivity is typically four times r²SCAN's. For other impurities r²SCAN's is typically off by a factor of 1.6, either way. Both missed our pass mark of 1.5."], "members": [{"member": "AlAs", "r²SCAN": 24.0, "HSE06": 22.0, "PBEsol": 25.0}, {"member": "AlP", "r²SCAN": 21.0, "HSE06": 21.0, "PBEsol": 23.0}, {"member": "AlN", "r²SCAN": 33.0, "HSE06": 36.0, "PBEsol": 35.0}], "agreement": {"margin": 2.0, "all methods": {"on_each_member's_sign": {"agree": 3, "disagree": 0}, "on_each_pair's_order": {"agree": 2, "disagree": 0, "too_close_to_tell": 1}}, "HSE06 against r²SCAN": {"on_each_member's_sign": {"agree": 3, "disagree": 0}, "on_each_pair's_order": {"agree": 2, "disagree": 0, "too_close_to_tell": 1}, "mean_difference": 0.333, "mean_absolute_difference_as_percent_of_the_mean_size": 6.4, "mean_absolute_difference_in_changes_between_members_as_percent_of_their_mean_size": 41.7}, "PBEsol against r²SCAN": {"on_each_member's_sign": {"agree": 3, "disagree": 0}, "on_each_pair's_order": {"agree": 2, "disagree": 0, "too_close_to_tell": 1}, "mean_difference": 1.67, "mean_absolute_difference_as_percent_of_the_mean_size": 6.4, "mean_absolute_difference_in_changes_between_members_as_percent_of_their_mean_size": 8.3}}}]}